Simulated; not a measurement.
{"material": "amorphous Hf₈₈Te₁₂ oxide", "nominal_atomic_percent": {"Hf": 29.33, "O": 66.67, "Te": 4.0}, "how_its_cells_were_made": "The learned potential PET-MAD-S 1.6 cooled 6 melts of about 99 atoms (starting temperature 4100 to 4500 K) at 89 to 99 K/ps, with its pressure corrected to DFT's, to 45% of their starting temperature, and then to 300 K in a few ps. VASP, in r²SCAN+rVV10 without spin, then relaxed each glass's atoms and volume at 0 K. Springs kept the hot anions from pairing. So fast a quench leaves more disorder than a real glass has, and the composition may really crystallise or unmix.", "cell": "Number 2 of 6. One cell's values scatter about the glass's.", "atoms_in_the_cell": {"Hf": 29, "O": 66, "Te": 4}, "structure": {"method": "A learned potential's quench, last relaxed in r²SCAN+rVV10 by our DFT code.", "cubic_cell_side_angstrom": 10.769, "positions_angstrom": {"Hf": [[4.3, 0.58, 4.96], [5.56, 2.51, 7.39], [9.5, 1.51, 2.19], [2.71, 4.92, 7.14], [6.04, 8.23, 4.15], [0.89, 7.36, 1.5], [3.77, 2.76, 10.2], [8.05, 0.74, 5.11], [8.31, 4.19, 5.23], [3.6, 9.21, 1.61], [3.29, 5.68, 3.3], [5.74, 6.1, 7.12], [5.91, 3.23, 2.76], [0.89, 4.22, 0.67], [3.57, 10.11, 9.11], [0.89, 7.21, 8.95], [8.56, 7.5, 6.98], [1.37, 0.5, 0.45], [3.43, 8.57, 6.49], [10.49, 10.21, 7.98], [6.52, 0.35, 1.77], [8.98, 9.55, 0.01], [6.23, 8.21, 9.91], [0.48, 7.08, 5.39], [3.74, 6.43, 10.49], [6.99, 2.91, 10.38], [2.19, 1.58, 7.21], [9.18, 8.81, 3.32], [7.13, 10.56, 8.09]], "O": [[9.71, 2.68, 4.65], [3.2, 7.24, 1.93], [7.39, 2.69, 6.09], [1.04, 6.08, 7.14], [2.09, 7.64, 10.61], [10.23, 3.3, 1.68], [1.54, 9.49, 1.65], [7.71, 8.52, 8.45], [5.47, 9.42, 2.34], [5.4, 6.54, 9.01], [4.25, 1.27, 8.77], [10.19, 0.36, 0.62], [5.31, 1.31, 3.4], [2.11, 5.43, 4.92], [2.41, 8.58, 8.26], [4.8, 6.7, 4.04], [5.37, 3.6, 9.27], [1.38, 5.42, 2.28], [0.29, 7.73, 3.47], [9.63, 6.3, 8.44], [9.7, 0.04, 3.89], [5.39, 2.03, 0.82], [1.98, 8.36, 5.29], [10.64, 8.88, 9.67], [0.37, 0.88, 6.85], [4.0, 2.17, 6.17], [3.89, 6.64, 6.69], [1.56, 0.33, 9.12], [6.62, 7.63, 6.06], [7.98, 1.66, 0.76], [4.94, 4.37, 6.77], [3.21, 10.42, 3.3], [5.8, 6.74, 0.81], [7.41, 9.78, 4.31], [1.92, 2.42, 0.33], [1.31, 3.41, 6.34], [7.66, 1.69, 3.2], [7.8, 5.5, 6.75], [4.34, 8.59, 10.51], [2.19, 1.2, 4.93], [7.98, 7.6, 0.0], [5.32, 9.41, 8.29], [9.22, 7.67, 5.11], [6.61, 4.27, 1.17], [9.87, 8.32, 1.46], [10.25, 5.12, 4.97], [2.74, 3.25, 8.4], [3.27, 4.59, 0.38], [10.56, 8.31, 7.12], [8.24, 4.35, 9.69], [8.67, 10.37, 6.69], [4.71, 9.37, 5.13], [0.19, 3.82, 9.48], [0.94, 1.2, 2.53], [3.21, 10.58, 6.92], [8.98, 0.03, 9.11], [2.67, 5.88, 8.92], [0.23, 6.07, 0.01], [7.55, 7.44, 2.88], [4.17, 3.97, 3.13], [3.4, 0.06, 0.3], [7.0, 1.71, 8.69], [6.15, 0.59, 6.34], [6.82, 10.1, 10.5], [7.07, 4.5, 3.82], [8.24, 10.11, 1.9]], "Te": [[9.59, 4.39, 8.4], [7.57, 6.22, 1.32], [1.36, 10.62, 3.82], [0.69, 3.67, 4.55]]}}, "density": {"method": "The volume that VASP's r²SCAN+rVV10 gave after the learned potential's quench.", "known_error": "It was 4% from the measured density (root mean square) in 45 oxide glasses and dense films.", "g_per_cm3": 8.96}, "thermal_conductivity": {"method": "Calculated by the harmonic theory of Allen and Feldman, in r²SCAN+rVV10 without spin, by our plane-wave PAW DFT code. That relaxed the cell's atoms again at its volume, to 0.003 eV/Å, and found its force constants by perturbation theory, at 500 eV and Γ. They were interpolated to 4×4×4 wavevectors, with the long-ranged forces of the Born charges. A mode's diffusivity sums its couplings to the others by the heat flux, and we gave that sum's delta function a Gaussian's standard deviation of 1.1 meV, which is four spacings of the lower half of the modes. The modes have Bose–Einstein statistics, and the structure is frozen at every temperature. Anharmonicity, the long free paths of sound waves, any electrons' heat and a film's interfaces are left out.", "known_error": "It usually reads low, and it failed its check on films. For about 55 bulk oxide glasses at room temperature, it gave a median 0.8 of the measured value, and 0.65 to 1.1 for eight in ten. About a quarter of those were measured as diffusivities, which we multiplied by our own heat capacities. For 19 oxide and nitride films the median was 0.8 too, but that range was 0.5 to 1.6, and it predicted the changes between one laboratory's films no better than assuming none. In–Zn and In–Ga–Zn oxides read 0.45 to 0.75, and no oxide of Hf or Zr could be checked. Other temperatures are nearly unchecked, and the cold values can be much lower still, as Si₃N₄'s was at 100 K.", "at_300_k_w_per_m_k": 0.824, "along_x_y_and_z_at_300_k_w_per_m_k": [0.854, 0.771, 0.847], "by_temperature_w_per_m_k": {"100 K": 0.404, "150 K": 0.557, "200 K": 0.674, "250 K": 0.761, "300 K": 0.824, "400 K": 0.903, "500 K": 0.948, "600 K": 0.974}}, "dielectric_response": {"method": "Perturbation theory in r²SCAN+rVV10 by our DFT code, on a shifted 2×2×2 mesh, with the ions' part from the harmonic modes at Γ. One soft mode can dominate that part in a cell.", "known_error": "These weren't themselves checked against measurements. In 356 oxide cells both constants were a median 2% above those of a method in VASP, whose static constant erred by about 25% against measured oxides. That one was 1.6 to 1.8 times too high for five of nine films with much La or Zr, and only 0.4 to 0.6 of the four highest measured constants, those of Nb₂O₅, SrTa₂O₆, LaLuO₃ and a bismuth borate.", "electronic_dielectric_constant": 4.46, "static_dielectric_constant": 19.4, "mean_born_charges_e": {"Hf": 5.06, "O": -2.48, "Te": 4.21}}, "run_times": ["r²SCAN+rVV10 relaxation, perturbation theory with a field and Allen–Feldman sums in our DFT code (99 atoms): 822 s on 16 vCPUs (AMD EPYC)."]}